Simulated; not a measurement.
{"formula": "PdGe", "space_group": "Pnma", "property": "relaxed structure and ground state", "method": {"name": "r²SCAN0", "program": "dft", "in_general": "The crystal is relaxed with density functional theory in a plane-wave PAW code, using r²SCAN0, a hybrid of r²SCAN with a quarter of exact exchange, with spin. DFT starts from a learned potential's guess (PET-MAD or PET-OMat) where that lies near the starting structure, and from the starting structure too where the guess goes far. A few collinear magnetic orders are tried wherever a moment survives, and the relaxation keeps the starting symmetry unless such an order lowers it. All this is at 0 K, for perfectly ordered crystals, without zero-point energy, spin–orbit coupling, a Hubbard U or long-range dispersion forces. Here r²SCAN relaxes each crystal first and searches its magnetic orders. r²SCAN0 then relaxes it again on a coarser k-mesh, and its energy is corrected to the usual mesh by the change that r²SCAN shows between the two. In HSE06, where we tested it, that leaves an error of about 2 meV per atom in an insulator, and up to 20 in a metal. Where both functionals give a crystal no moments and a gap of over 0.15 eV, and r²SCAN shows that the coarser mesh displaces its structure, that is corrected in the same way."}, "notes": ["r²SCAN0 began from r²SCAN's result, and ran on a coarser k-mesh. Its energy is corrected to the usual mesh by the change that r²SCAN shows between the two, which in a metal leaves it uncertain by 5 to 20 meV per atom."], "structure": {"cell": {"a": 5.727, "b": 3.547, "c": 6.201}, "sites": [["Pd", "4c", 0.0032, 0.25, 0.19], ["Ge", "4c", 0.1843, 0.25, 0.5786]], "relaxed_in": "r²SCAN0", "starting_structure": "a measured one from the Crystallography Open Database", "before_relaxation": {"space_group": "Pnma", "cell": {"a": 5.782, "b": 3.481, "c": 6.259}, "sites": [["Pd", "4c", 0.005, 0.25, 0.188], ["Ge", "4c", 0.19, 0.25, 0.575]]}}, "values": {"volume_Å3_per_atom": 15.74, "density_g_per_cm3": 9.44, "formation_energy_eV_per_atom": -0.521, "band_gap_eV": 0.0, "magnetic_order": "none"}, "measured": ["Measured at an unlisted temperature: a = 5.782 Å, b = 3.481 Å and c = 6.259 Å (Zeitschrift für Metallkunde 41, 358, 1950; COD 1541126). The relaxed volume is the same. In the measured cell, the relaxed fractional coordinates put every atom within 0.04 Å of its measured place."], "notes_on_the_results": {"notes": ["Relaxed PdGe: space group Pnma, 8 atoms in the primitive cell, 15.74 Å³ per atom, 9.44 g/cm³", "Neighbours: Pd has 6 Ge at 2.47 to 2.62 Å and 4 Pd (2 at 2.95 and 2 at 2.96 Å). Ge has 6 Pd at 2.47 to 2.62 Å and 2 Ge at 2.92 Å.", "Formation energy: −0.521 eV per atom, from fcc Pd (space group Fm-3m, ferromagnetic in the lowest state that our search found in r²SCAN0, unlike the real metal) and Ge (space group Fd-3m).", "Magnetism: no moments. No lower state with moments came from a search in r²SCAN, or from a start with high spins in r²SCAN0.", "r²SCAN had relaxed the crystal to 16.14 Å³ per atom.", "Band gap (r²SCAN0): none, so it is a metal."]}, "run_times": {"this_calculation": ["r²SCAN single point, 7 runs (8 atoms): from 7 s (108 k-points) to 37 s (672 k-points) on 4 vCPUs, summing to 2.3 min.", "r²SCAN relaxation, 2 runs (8 atoms, 5 steps): 9 s (320 k-points) and 11 s (672 k-points) on 16 vCPUs (AMD EPYC).", "r²SCAN0 single point, 3 runs (8 atoms, 108 k-points): from 39 s to 2.2 min (spin-polarised) on 16 vCPUs, summing to 4.5 min.", "r²SCAN0 relaxation (8 atoms, 108 k-points, 5 steps): 2.2 min on 16 vCPUs (AMD EPYC).", "Together these used 2.0 vCPU-hours."]}}